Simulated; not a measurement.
{"material": "β-AlGaO₃/β-Al₀.₇₅In₀.₅Ga₀.₇₅O₃ on β-Ga₂O₃(001)", "family": "junctions of β-Ga₂O₃'s alloys", "design": {"substrate": "beta-Ga2O3", "face": "001", "first": "beta-AlGaO3", "second": "beta-Al0.75In0.5Ga0.75O3"}, "junction": "β-AlGaO₃/β-Al₀.₇₅In₀.₅Ga₀.₇₅O₃ on β-Ga₂O₃(001)", "structure": "β-gallia", "substrate": "β-Ga₂O₃", "face": "(001)", "method": {"program": "dft", "version": "0.2.0 for most permittivities and relaxations of superlattices", "settings": "PAW at 520 eV. Each layer is relaxed in r²SCAN as a strained bulk crystal. Its band edges are those of a dielectric-dependent hybrid, which is PBE0 with its share of exact exchange set once to the inverse of the layer's electronic permittivity in r²SCAN. r²SCAN adds the shifts from a finer k-mesh and from spin–orbit coupling. The potentials at the atoms of an r²SCAN superlattice line up the two layers, whose middles are held while the interfaces relax, and the barriers are the mean of its two interfaces'."}, "check_against_measurements": {"summary": "The barrier for electrons was compared with 10 measured junctions of β-(Al,Ga)₂O₃ on β-Ga₂O₃ (Bhuiyan et al., 2020, 2021 and 2023; Wakabayashi et al., 2018), each a valence offset from photoemission plus measured gaps, with up to 52% Al, which was rounded to eighths. Its mean error was 0.07 eV in a value and 0.12 eV in a change between two junctions, but nine of the ten come from one laboratory and are uncertain by 0.15 to 0.2 eV, and four are on (100), which isn't offered here since its calculated value depends by up to 0.2 eV on where the alloy's cell is cut. The barrier for holes, on which the type of alignment rests, failed its check, and the face's effect, alloys with In or more Al, other substrates and the gaps are unchecked.", "properties": {"barrier for electrons": {"bar": "met", "least_change_taken_as_resolved": "0.2 eV"}}, "failed": {"barrier for holes": "an error in a change of 0.133 eV, against a bar of 0.06 and 0.125 for predicting no change"}}, "warnings": "An alloy is one small ordered cell, the interfaces are undoped, and the atoms don't vibrate. Whether a layer could be grown, or would relax its strain, separate or take another structure, is untested.", "definitions": "The barrier for electrons is the second layer's conduction edge less the first's, and that for holes is the first's valence edge less the second's. Of the four methods, the last is the result, and the only one that the check against measurements speaks of. The substrate only sets the lattice in the plane. Strain is positive under tension, against a lattice that in an alloy is interpolated linearly between calculated ones.", "barriers_from_the_first_layer_into_the_second_eV": {"r²SCAN": {"electrons": -0.717, "holes": -0.118}, "HSE06": {"electrons": -0.745, "holes": -0.143}, "dielectric-dependent hybrid": {"electrons": -0.813, "holes": -0.242}, "that hybrid with spin–orbit coupling": {"electrons": -0.813, "holes": -0.241}}, "calculated_alignment": "straddling (type I)", "layers": [{"material": "β-AlGaO₃", "is_an_ordered_model_of_an_alloy": true, "strains_along_the_cell_vectors_in_the_plane_percent": [1.85, 2.19], "principal_strains_in_the_plane_percent": [1.85, 2.19], "strain_along_the_growth_percent": -1.2, "mean_bonds_A": {"Al–O": 1.953, "Ga–O in tetrahedra": 1.854}, "electronic_permittivity_r2scan": 3.37, "share_of_exact_exchange": 0.297, "orbitals_of_the_edges_r2scan": {"valence": {"O 2p": 0.987, "Ga 3d": 0.01}, "conduction": {"O 2s": 0.306, "O 2p": 0.055, "Al 3s": 0.208, "Ga 4s": 0.427}}, "gap_eV": {"r²SCAN": 3.703, "HSE06": 4.825, "dielectric-dependent hybrid": 6.044, "that hybrid with spin–orbit coupling": 6.044}, "structure_before_relaxing_A": {"symbols": ["O", "O", "O", "O", "O", "O", "O", "O", "O", "O", "O", "O", "Al", "Al", "Al", "Al", "Ga", "Ga", "Ga", "Ga"], "cell": [[12.254, 0.0, 0.0], [0.0, 3.039, 0.0], [-1.359069, 0.0, 5.479847]], "positions": [[1.872412, 0.0, 0.602783], [7.999412, 1.5195, 0.602783], [5.728703, 0.0, 1.408321], [11.855703, 1.5195, 1.408321], [9.540145, 0.0, 2.394693], [3.413145, 1.5195, 2.394693], [1.354786, 0.0, 3.085154], [7.481786, 1.5195, 3.085154], [5.166228, 0.0, 4.071526], [-0.960772, 1.5195, 4.071526], [9.022519, 0.0, 4.877064], [2.895519, 1.5195, 4.877064], [7.660892, 0.0, 1.720672], [1.533892, 1.5195, 1.720672], [3.234039, 0.0, 3.759175], [9.361039, 1.5195, 3.759175], [10.872531, 0.0, 1.123369], [4.745531, 1.5195, 1.123369], [0.0224, 0.0, 4.356478], [6.1494, 1.5195, 4.356478]]}, "structure_after_relaxing_A": {"symbols": ["O", "O", "O", "O", "O", "O", "O", "O", "O", "O", "O", "O", "Al", "Al", "Al", "Al", "Ga", "Ga", "Ga", "Ga"], "cell": [[12.254, 0.0, 0.0], [0.0, 3.039, 0.0], [-1.439284, 0.0, 5.479322]], "positions": [[1.796307, -0.0, 0.633096], [7.923307, 1.5195, 0.633096], [5.776248, -0.0, 1.439448], [11.903248, 1.5195, 1.439448], [9.463234, 0.0, 2.381078], [3.336234, 1.5195, 2.381078], [1.351483, -0.0, 3.098244], [7.478483, 1.5195, 3.098244], [5.038468, -0.0, 4.039874], [-1.088532, 1.5195, 4.039874], [9.01841, 0.0, 4.846226], [2.89141, 1.5195, 4.846226], [7.634538, -0.0, 1.730602], [1.507538, 1.5195, 1.730602], [3.180178, 0.0, 3.74872], [9.307178, 1.5195, 3.74872], [10.885902, -0.0, 1.147825], [4.758902, 1.5195, 1.147825], [-0.071186, 0.0, 4.331497], [6.055814, 1.5195, 4.331497]]}}, {"material": "β-Al₀.₇₅In₀.₅Ga₀.₇₅O₃", "is_an_ordered_model_of_an_alloy": true, "strains_along_the_cell_vectors_in_the_plane_percent": [-1.57, -1.46], "principal_strains_in_the_plane_percent": [-1.57, -1.46], "strain_along_the_growth_percent": 1.46, "mean_bonds_A": {"In–O": 2.13, "Al–O": 1.963, "Al–O in tetrahedra": 1.796, "Ga–O in tetrahedra": 1.834}, "electronic_permittivity_r2scan": 3.53, "share_of_exact_exchange": 0.283, "orbitals_of_the_edges_r2scan": {"valence": {"O 2s": 0.005, "O 2p": 0.97, "Al 3p": 0.011}, "conduction": {"O 2s": 0.274, "O 2p": 0.11, "In 5s": 0.237, "In 5p": 0.017, "Al 3s": 0.089, "Ga 4s": 0.261, "Ga 4p": 0.006}}, "gap_eV": {"r²SCAN": 2.868, "HSE06": 3.937, "dielectric-dependent hybrid": 4.989, "that hybrid with spin–orbit coupling": 4.99}, "structure_before_relaxing_A": {"symbols": ["O", "O", "O", "O", "O", "O", "O", "O", "O", "O", "O", "O", "In", "Al", "In", "Al", "Al", "Ga", "Ga", "Ga"], "cell": [[12.254, 0.0, 0.0], [0.0, 3.039, 0.0], [-1.319176, 0.0, 5.747378]], "positions": [[1.876801, 0.0, 0.632212], [8.003801, 1.5195, 0.632212], [5.738956, 0.0, 1.477076], [11.865956, 1.5195, 1.477076], [9.557578, 0.0, 2.511604], [3.430578, 1.5195, 2.511604], [1.377246, 0.0, 3.235774], [7.504246, 1.5195, 3.235774], [5.195868, 0.0, 4.270302], [-0.931132, 1.5195, 4.270302], [9.058023, 0.0, 5.115166], [2.931023, 1.5195, 5.115166], [7.673419, 0.0, 1.804677], [1.546419, 1.5195, 1.804677], [3.261405, 0.0, 3.942701], [9.388405, 1.5195, 3.942701], [10.880709, 0.0, 1.178212], [4.753709, 1.5195, 1.178212], [0.054115, 0.0, 4.569165], [6.181115, 1.5195, 4.569165]]}, "structure_after_relaxing_A": {"symbols": ["O", "O", "O", "O", "O", "O", "O", "O", "O", "O", "O", "O", "In", "Al", "In", "Al", "Al", "Ga", "Ga", "Ga"], "cell": [[12.254, 0.0, 0.0], [0.0, 3.039, 0.0], [-1.298709, 0.0, 5.778112]], "positions": [[1.706125, 0.0, 0.634232], [8.162455, 1.5195, 0.583426], [5.629499, 0.0, 1.453882], [11.808489, 1.5195, 1.432512], [9.77017, 0.0, 2.624426], [3.262565, 1.5195, 2.322403], [1.208313, 0.0, 3.103068], [7.707022, 1.5195, 3.462701], [5.336632, 0.0, 4.300898], [-0.90853, 1.5195, 4.318734], [9.261137, 0.0, 5.210167], [2.773596, 1.5195, 5.185341], [7.724543, 0.0, 1.924973], [1.375193, 1.5195, 1.734255], [3.252093, 0.0, 3.846607], [9.548168, 1.5195, 4.074853], [10.920816, 0.0, 1.201477], [4.648084, 1.5195, 1.113076], [0.05838, 0.0, 4.596423], [6.308166, 1.5195, 4.657663]]}}], "superlattice": {"thicknesses_A": {"β-Al₀.₇₅In₀.₅Ga₀.₇₅O₃": 14.4, "β-AlGaO₃": 13.7}, "atoms_held": [1, 4, 7, 10, 13, 16, 19, 21, 23, 25, 26, 28, 31, 34, 37, 39, 41, 44, 46, 48, 51, 53, 54, 56, 58, 60, 63, 66, 69, 72, 75, 78, 80, 82, 85, 88, 91, 93, 95, 98], "structure_before_relaxing_A": {"symbols": ["O", "O", "O", "O", "O", "O", "O", "O", "O", "O", "O", "O", "O", "O", "O", "O", "O", "O", "O", "O", "O", "O", "O", "O", "O", "O", "O", "O", "O", "O", "In", "In", "In", "Al", "Al", "Al", "In", "In", "Al", "Al", "Al", "Al", "Al", "Ga", "Ga", "Ga", "Ga", "Ga", "Ga", "Ga", "O", "O", "O", "O", "O", "O", "O", "O", "O", "O", "O", "O", "O", "O", "O", "O", "O", "O", "O", "O", "O", "O", "O", "O", "O", "O", "O", "O", "O", "O", "Al", "Al", "Al", "Al", "Al", "Al", "Al", "Al", "Al", "Al", "Ga", "Ga", "Ga", "Ga", "Ga", "Ga", "Ga", "Ga", "Ga", "Ga"], "cell": [[12.254, 0.0, 0.0], [0.0, 3.039, 0.0], [5.409018, 0.0, 28.143585]], "positions": [[1.706125, 0.0, 0.634232], [12.661416, 0.0, 6.412344], [11.362707, 0.0, 12.190456], [8.162455, 1.5195, 0.583426], [6.863746, 1.5195, 6.361538], [5.565037, 1.5195, 12.13965], [5.629499, 0.0, 1.453882], [4.33079, 0.0, 7.231994], [3.032081, 0.0, 13.010106], [11.808489, 1.5195, 1.432512], [10.50978, 1.5195, 7.210624], [9.211071, 1.5195, 12.988736], [9.77017, 0.0, 2.624426], [8.471461, 0.0, 8.402538], [7.172752, 0.0, 14.18065], [3.262565, 1.5195, 2.322403], [1.963856, 1.5195, 8.100515], [12.919147, 1.5195, 13.878627], [1.208313, 0.0, 3.103068], [12.163604, 0.0, 8.88118], [7.707022, 1.5195, 3.462701], [6.408313, 1.5195, 9.240813], [5.336632, 0.0, 4.300898], [4.037923, 0.0, 10.07901], [11.34547, 1.5195, 4.318734], [10.046761, 1.5195, 10.096846], [9.261137, 0.0, 5.210167], [7.962428, 0.0, 10.988279], [2.773596, 1.5195, 5.185341], [13.728887, 1.5195, 10.963453], [7.724543, 0.0, 1.924973], [6.425834, 0.0, 7.703085], [5.127125, 0.0, 13.481197], [1.375193, 1.5195, 1.734255], [12.330484, 1.5195, 7.512367], [11.031775, 1.5195, 13.290479], [3.252093, 0.0, 3.846607], [1.953384, 0.0, 9.624719], [9.548168, 1.5195, 4.074853], [8.249459, 1.5195, 9.852965], [10.920816, 0.0, 1.201477], [9.622107, 0.0, 6.979589], [8.323398, 0.0, 12.757701], [4.648084, 1.5195, 1.113076], [3.349375, 1.5195, 6.891188], [14.304666, 1.5195, 12.6693], [12.31238, 0.0, 4.596423], [11.013671, 0.0, 10.374535], [6.308166, 1.5195, 4.657663], [5.009457, 1.5195, 10.435775], [10.083892, 0.0, 17.818037], [8.644608, 0.0, 23.297359], [3.956892, 1.5195, 17.818037], [14.771608, 1.5195, 23.297359], [14.063833, 0.0, 18.624389], [12.624549, 0.0, 24.103711], [7.936833, 1.5195, 18.624389], [6.497549, 1.5195, 24.103711], [5.496819, 0.0, 19.566019], [16.311535, 0.0, 25.045341], [11.623819, 1.5195, 19.566019], [10.184535, 1.5195, 25.045341], [11.078352, 0.0, 14.803863], [9.639068, 0.0, 20.283185], [8.199784, 0.0, 25.762507], [4.951352, 1.5195, 14.803863], [15.766068, 1.5195, 20.283185], [14.326784, 1.5195, 25.762507], [14.765337, 0.0, 15.745493], [13.326053, 0.0, 21.224815], [11.886769, 0.0, 26.704137], [8.638337, 1.5195, 15.745493], [7.199053, 1.5195, 21.224815], [5.759769, 1.5195, 26.704137], [6.491279, 0.0, 16.551845], [5.051995, 0.0, 22.031167], [15.866711, 0.0, 27.510489], [12.618279, 1.5195, 16.551845], [11.178995, 1.5195, 22.031167], [9.739711, 1.5195, 27.510489], [3.668123, 0.0, 18.915543], [14.482839, 0.0, 24.394865], [9.795123, 1.5195, 18.915543], [8.355839, 1.5195, 24.394865], [12.907047, 0.0, 15.454339], [11.467763, 0.0, 20.933661], [10.028479, 0.0, 26.412983], [6.780047, 1.5195, 15.454339], [5.340763, 1.5195, 20.933661], [16.155479, 1.5195, 26.412983], [6.919487, 0.0, 18.332766], [5.480203, 0.0, 23.812088], [13.046487, 1.5195, 18.332766], [11.607203, 1.5195, 23.812088], [9.655683, 0.0, 16.037116], [8.216399, 0.0, 21.516438], [6.777115, 0.0, 26.99576], [3.528683, 1.5195, 16.037116], [14.343399, 1.5195, 21.516438], [12.904115, 1.5195, 26.99576]]}, "structure_after_relaxing_A": {"symbols": ["O", "O", "O", "O", "O", "O", "O", "O", "O", "O", "O", "O", "O", "O", "O", "O", "O", "O", "O", "O", "O", "O", "O", "O", "O", "O", "O", "O", "O", "O", "In", "In", "In", "Al", "Al", "Al", "In", "In", "Al", "Al", "Al", "Al", "Al", "Ga", "Ga", "Ga", "Ga", "Ga", "Ga", "Ga", "O", "O", "O", "O", "O", "O", "O", "O", "O", "O", "O", "O", "O", "O", "O", "O", "O", "O", "O", "O", "O", "O", "O", "O", "O", "O", "O", "O", "O", "O", "Al", "Al", "Al", "Al", "Al", "Al", "Al", "Al", "Al", "Al", "Ga", "Ga", "Ga", "Ga", "Ga", "Ga", "Ga", "Ga", "Ga", "Ga"], "cell": [[12.254, 0.0, 0.0], [0.0, 3.039, 0.0], [5.409018, 0.0, 28.143585]], "positions": [[1.726745, -0.0, 0.660862], [12.661416, 0.0, 6.412344], [11.402562, -0.0, 12.222406], [8.07347, 1.5195, 0.51174], [6.863746, 1.5195, 6.361538], [5.565949, 1.5195, 12.110838], [5.597671, 0.0, 1.520727], [4.33079, 0.0, 7.231994], [2.957533, 0.0, 12.901656], [11.824575, 1.5195, 1.446728], [10.50978, 1.5195, 7.210624], [9.250805, 1.5195, 13.025626], [9.755143, -0.0, 2.616566], [8.471461, 0.0, 8.402538], [7.109272, -0.0, 14.086793], [3.265764, 1.5195, 2.310095], [1.963856, 1.5195, 8.100515], [12.924633, 1.5195, 14.03897], [1.215916, 0.0, 3.114274], [12.163604, 0.0, 8.88118], [7.699684, 1.5195, 3.444995], [6.408313, 1.5195, 9.240813], [5.330928, 0.0, 4.339195], [4.037923, 0.0, 10.07901], [11.339758, 1.5195, 4.30969], [10.046761, 1.5195, 10.096846], [9.261137, 0.0, 5.210167], [7.979714, -0.0, 10.98794], [2.773596, 1.5195, 5.185341], [13.65702, 1.5195, 10.957075], [7.713097, 0.0, 1.87767], [6.425834, 0.0, 7.703085], [5.019206, -0.0, 13.405659], [1.390156, 1.5195, 1.767618], [12.330484, 1.5195, 7.512367], [11.098026, 1.5195, 13.335072], [3.271332, -0.0, 3.842866], [1.953384, 0.0, 9.624719], [9.531522, 1.5195, 4.072317], [8.249459, 1.5195, 9.852965], [10.930253, 0.0, 1.236183], [9.622107, 0.0, 6.979589], [8.343466, -0.0, 12.738605], [4.658859, 1.5195, 1.086032], [3.349375, 1.5195, 6.891188], [14.194234, 1.5195, 12.691571], [12.31238, 0.0, 4.596423], [11.029524, -0.0, 10.386567], [6.308166, 1.5195, 4.657663], [5.000956, 1.5195, 10.416499], [10.104141, 0.0, 17.826214], [8.644608, 0.0, 23.297359], [3.929811, 1.5195, 17.815812], [14.771608, 1.5195, 23.297359], [14.063833, 0.0, 18.624389], [12.628732, -0.0, 24.124985], [7.936833, 1.5195, 18.624389], [6.496376, 1.5195, 24.085681], [5.496819, 0.0, 19.566019], [16.321097, -0.0, 25.073938], [11.623819, 1.5195, 19.566019], [10.176451, 1.5195, 25.029621], [11.002269, 0.0, 14.73029], [9.639068, 0.0, 20.283185], [8.182937, 0.0, 25.749277], [4.947493, 1.5195, 14.936982], [15.766068, 1.5195, 20.283185], [14.346199, 1.5195, 25.774375], [14.717784, 0.0, 15.658646], [13.326053, 0.0, 21.224815], [11.849812, 0.0, 26.718989], [8.691042, 1.5195, 15.770772], [7.199053, 1.5195, 21.224815], [5.773883, 1.5195, 26.696182], [6.554495, -0.0, 16.542939], [5.051995, 0.0, 22.031167], [15.931629, 0.0, 27.627514], [12.590317, 1.5195, 16.520697], [11.178995, 1.5195, 22.031167], [9.692609, 1.5195, 27.460785], [3.668123, 0.0, 18.915543], [14.514433, 0.0, 24.407377], [9.795123, 1.5195, 18.915543], [8.337628, 1.5195, 24.387063], [12.825243, 0.0, 15.38598], [11.467763, 0.0, 20.933661], [10.0022, 0.0, 26.3721], [6.8736, 1.5195, 15.453434], [5.340763, 1.5195, 20.933661], [16.165349, 1.5195, 26.503579], [6.925441, 0.0, 18.331095], [5.480203, 0.0, 23.812088], [13.032502, 1.5195, 18.314863], [11.607203, 1.5195, 23.812088], [9.673264, 0.0, 16.046086], [8.216399, 0.0, 21.516438], [6.770546, 0.0, 27.010766], [3.445858, 1.5195, 16.060668], [14.343399, 1.5195, 21.516438], [12.887674, 1.5195, 26.94188]]}}, "run_times": ["r²SCAN relaxation of a strained layer in the DFT code (20 atoms): 17 s on 16 vCPUs (AMD EPYC).", "r²SCAN bands and permittivity of a strained layer in the DFT code (20 atoms): 202 s on 16 vCPUs (AMD EPYC).", "r²SCAN, HSE06, dielectric-dependent hybrid and spin–orbit levels of a strained layer in the DFT code (20 atoms): 48 s on 16 vCPUs (AMD EPYC).", "r²SCAN relaxation of a strained layer in the DFT code (20 atoms): 53 s on 16 vCPUs (Intel Xeon).", "r²SCAN bands and permittivity of a strained layer in the DFT code (20 atoms): 69 s on 16 vCPUs (AMD EPYC).", "r²SCAN, HSE06, dielectric-dependent hybrid and spin–orbit levels of a strained layer in the DFT code (20 atoms): 104 s on 16 vCPUs (Intel Xeon).", "r²SCAN relaxation of the superlattice (100 atoms): 105 s on 16 vCPUs (AMD EPYC)."]}